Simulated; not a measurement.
{"formula": "KAlP4O12", "space_group": "C2/m", "property": "Seebeck coefficient against doping and temperature", "of": {"carriers": "electrons"}, "method": {"name": "Boltzmann equation at a constant relaxation time, on HSE06's bands with spin–orbit coupling, as our own script fitted them to its levels and r²SCAN's", "program": "The DFT code and BoltzTraP2 26.3.1", "known_error": "In our only tests with gaps over 1 eV in r²SCAN, on three oxides and TiCoSb, whose gaps reach 2.2 eV, it fell short of all 14 measured coefficients, typically by a third. Our checks add no k-points between the lines that a note describes, so a value can occasionally be off by several times what they show, above all where many bands cross near an edge, as in a supercell."}, "notes": ["Each mass is that of one parabolic band with as many electrons and the same conductivity or Seebeck coefficient.", "The values without an axis are for grains of all orientations side by side. In so low a symmetry the axes are the conductivity's principal ones, which are found anew at each doping and temperature.", "While one sign of carrier conducts, the coefficient depends on how the relaxation time changes with energy, and not on its length. The second set of values has scattering in proportion to the density of states, which in doped crystals missed measurements by more, nearly always falling short, and sometimes had the wrong sign.", "The highest power factor is sought among the dopings of 10¹⁷ to 10²¹ per cm³ that give the coefficient the carriers' own sign, and leave the Fermi level within 0.5 eV of the gap.", "Doping only moves the Fermi level in the static crystal's bands, which is crude at 10²¹ per cm³. Phonon drag and polarons are left out, and whether the crystal can be so doped or so heated isn't calculated.", "The remaining notes are on the crystal's structure and ground state.", "The gap in r²SCAN is typically 20 to 30% too narrow, by our tests."], "caution": "Some of these results are doubtful; see the notes after them.", "values": {"net_doping_per_cm3": [1e+18, 1e+19, 1e+20, 1e+21], "seebeck_coefficient_microvolt_per_K": {"300 K": [-416, -225, -76, null], "600 K": [-507, -312, -134, null], "900 K": [-559, -362, -175, null]}, "seebeck_coefficient_with_scattering_by_density_of_states_microvolt_per_K": {"300 K": [-370, -183, -51, null], "600 K": [-460, -265, -97, null], "900 K": [-511, -314, -133, null]}, "seebeck_coefficient_by_axis_microvolt_per_K": {"best conducting": {"300 K": [-417, -225, -76, null], "600 K": [-508, -312, -134, null], "900 K": [-560, -363, -176, null]}, "second": {"300 K": [-417, -225, -75, null], "600 K": [-507, -311, -133, null], "900 K": [-557, -360, -172, null]}, "third": {"300 K": [-416, -224, -76, null], "600 K": [-508, -312, -135, null], "900 K": [-561, -364, -178, null]}}, "conductivity_over_relaxation_time_1e18_per_ohm_m_s": {"300 K": [0.05, 0.5, 4.8, null], "600 K": [0.049, 0.49, 4.8, null], "900 K": [0.047, 0.47, 4.6, null]}, "conductivity_over_relaxation_time_by_axis_1e18_per_ohm_m_s": {"best conducting": {"300 K": [0.052, 0.52, 5.0, null], "600 K": [0.051, 0.51, 5.0, null], "900 K": [0.049, 0.49, 4.8, null]}, "second": {"300 K": [0.052, 0.51, 5.0, null], "600 K": [0.05, 0.5, 4.9, null], "900 K": [0.048, 0.48, 4.7, null]}, "third": {"300 K": [0.047, 0.47, 4.5, null], "600 K": [0.046, 0.46, 4.5, null], "900 K": [0.045, 0.44, 4.4, null]}}, "fermi_level_above_the_conduction_band_bottom_eV": {"300 K": [-0.06, 0.01, 0.14, null], "600 K": [-0.17, -0.05, 0.12, null], "900 K": [-0.31, -0.13, 0.09, null]}, "conductivity_mass_in_electron_masses": {"300 K": [0.56, 0.56, 0.58, null], "600 K": [0.58, 0.58, 0.59, null], "900 K": [0.59, 0.59, 0.61, null]}, "seebeck_mass_in_electron_masses": {"300 K": [0.55, 0.55, 0.56, null], "600 K": [0.56, 0.56, 0.56, null], "900 K": [0.56, 0.56, 0.55, null]}, "highest_power_factor_over_relaxation_time_1e10_W_per_m_K2_s": {"300 K": 3.1, "600 K": 8.5, "900 K": 15}, "doping_at_that_power_factor_per_cm3": {"300 K": 4e+19, "600 K": 1e+20, "900 K": 1e+20}, "seebeck_coefficient_at_that_power_factor_microvolt_per_K": {"300 K": -128, "600 K": -136, "900 K": -147}, "gap_of_these_bands_eV": 7.26}, "structure": {"cell": {"a": 16.679, "b": 12.236, "c": 5.076, "beta": 100.49}, "sites": [["K", "4i", 0.0914, 0, 0.749], ["Al", "4e", 0.25, 0.25, 0], ["P", "8j", 0.0779, 0.2237, 0.1644], ["P", "8j", 0.1907, 0.3787, 0.4703], ["O", "4g", 0, 0.2862, 0], ["O", "4i", 0.3393, 0, 0.6005], ["O", "8j", 0.0546, 0.1224, 0.2854], ["O", "8j", 0.1073, 0.3155, 0.3885], ["O", "8j", 0.1405, 0.2168, 0.9858], ["O", "8j", 0.2198, 0.37, 0.7644], ["O", "8j", 0.2498, 0.3459, 0.2949]], "relaxed_in": "r²SCAN", "starting_structure": "a measured one from the Crystallography Open Database"}, "ground_state": {"method": "r²SCAN", "program": "dft", "energy_above_hull_meV_per_atom": 0, "magnetic_order": "none"}, "notes_on_the_results": {"notes": ["The bands are r²SCAN's, corrected by a fit to HSE06's own levels at 36 k-points. Near the edges the fit misses a point that is left out of it by about 1 meV, on average.", "The bands have a gap of 7.26 eV, against a gap of 6.16 eV in r²SCAN with spin–orbit coupling.", "Within 0.3 eV of their bottom, the conduction bands have minima at Γ (one valley).", "The sums count the calculated bands' states within 1.2 eV of the band edges, with BoltzTraP2's limit on the Fermi function's argument (fd._FD_XMAX) set to 60. For the second set, our script finds the mean squared velocity at each energy in bins of 0.005 meV, on up to eight randomly shifted k-meshes.", "BoltzTraP2 interpolated the bands from 315 k-points that symmetry leaves distinct, and misses further points near the edges by about 1 meV. The crystal's lattice planes lie up to 9.8 Å apart, so each k-point near a band edge was put on a line of 12 across the zone, at right angles to those planes. As a check, the sums were repeated with lines of half as many, with other random shifts. That changes the given tables of Seebeck coefficients and conductivities by 2% or less, with a coefficient's size taken as at least 86 μV/K and at most 500.", "A null Seebeck coefficient at one doping is where the Fermi level would lie over 0.5 eV beyond the gap, which wasn't calculated."]}, "run_times": {"this_property": ["r²SCAN+SOC single point with band energies, 4 runs (36 atoms, 24 k-points): from 11 s (bands at 5 k-points) to 1.8 min (bands at 66 k-points) on 16 vCPUs, summing to 3.5 min.", "Gaussian-process model of a hybrid's correction to the bands, 3 runs: 1 s each on 4 vCPUs (AMD EPYC), summing to 3 s.", "HSE06+SOC single point with band energies, 5 runs (36 atoms, 12 k-points, bands at 6 k-points, light settings): 1.7 to 2.3 min each on 32 vCPUs (Intel Xeon), summing to 11 min.", "r²SCAN+SOC single point with band energies, 4 runs (36 atoms, 24 k-points): from 1.9 min (bands at 61 k-points) to 8.2 min (bands at 62 k-points) on 16 vCPUs (Intel Xeon), summing to 15 min.", "BoltzTraP2, band interpolation and Boltzmann transport, 2 runs (36 atoms, 14 bands): 12 s (315 irreducible k-points) and 14 s (148 irreducible k-points) on 4 vCPUs (AMD EPYC).", "BoltzTraP2, band interpolation and search for valleys (36 atoms, 14 bands, 75 irreducible k-points): 2 s on 4 vCPUs (AMD EPYC).", "Together these used 11 vCPU-hours."]}}